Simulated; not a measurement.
{"formula": "Tl2Dy2ZrSe6", "space_group": "C2/m", "property": "effective masses", "method": {"name": "r²SCAN+rVV10 without spin–orbit coupling or phonons, as the bare bands' conductivity masses, averaged over each edge's carriers at 300 K", "program": "Our DFT code and BoltzTraP2 26.3.1", "known_error": "We have no test with 4f electrons in the core, and in our tests against HSE06 with spin–orbit coupling, r²SCAN's mean masses were 8% off for the electrons of 12 semiconductors and 13% off for the holes of nine, which were mostly too light."}, "notes": ["A carrier's mass is the harmonic mean over directions.", "The distance to the next band is the least at one k-point, among the states within 0.1 eV of the edge.", "Spin–orbit coupling on its heavy atoms can change the masses markedly.", "Real 4f levels, which are left out, can lie within the gap, and then take the place of a band edge.", "Coordinates of k are in the reciprocal axes of the conventional cell.", "The remaining notes are on the crystal's structure and ground state.", "Dy is calculated as trivalent, with its 4f electrons held in the core, so their moment and levels are left out. Its PAW file is pslibrary's, regenerated with an added f projector that was set by agreement with VASP.", "Without spin–orbit coupling, a narrow gap in r²SCAN+rVV10 of a compound of Sb, Te, Hg or Tl can be too wide as well as too narrow.", "The ground state's values with spin–orbit coupling are our DFT code's without it, plus the changes that VASP finds in r²SCAN, since our DFT code can't add it with our PAW files that hold 4f electrons in the core."], "values": {"electron_mass_mₑ": 0.77, "electron_masses_by_direction_mₑ": {"along b": 0.36, "at 15° from the normal to the bc plane": 1.3, "at 15° from c": 3.0}, "electron_density_of_states_mass_mₑ": 1.2, "effective_density_of_conduction_states_at_300_K_per_cm3": 3.5e+19, "conduction_bottom_at": "zone-boundary point k = (0, 1, 0)", "distance_to_the_next_conduction_band_eV": 0.18, "hole_mass_mₑ": 0.42, "hole_masses_by_direction_mₑ": {"normal to the ab plane": 0.22, "along b": 0.66, "along a": 0.94}, "hole_density_of_states_mass_mₑ": 0.5, "effective_density_of_valence_states_at_300_K_per_cm3": 8.8e+18, "valence_top_at": "zone-boundary point k = (0, 0, 0.5)", "distance_to_the_next_valence_band_eV": 0.54}, "structure": {"cell": {"a": 6.969, "b": 12.045, "c": 8.061, "beta": 107.25}, "sites": [["Tl", "4g", 0, 0.1698, 0], ["Dy", "4h", 0, 0.3326, 0.5], ["Zr", "2c", 0, 0, 0.5], ["Se", "4i", 0.2491, 0, 0.2959], ["Se", "8j", 0.2302, 0.1584, 0.7034]], "relaxed_in": "r²SCAN+rVV10", "starting_structure": "a calculated one from the Alexandria database"}, "ground_state": {"method": "r²SCAN+rVV10", "program": "our DFT code", "energy_above_hull_meV_per_atom": 18, "magnetic_order_without_4f_moments": "none"}, "run_times": {"this_property": ["Our DFT code, r²SCAN+rVV10 single point with band energies, 6 runs (11 atoms, 30 k-points): from 6 s (bands at 55 k-points) to 62 s (bands at 320 k-points) on 16 vCPUs, summing to 2.7 min.", "BoltzTraP2, band interpolation and Boltzmann transport (11 atoms, 4 bands, 653 irreducible k-points): 28 s on 4 vCPUs (Intel Xeon).", "Together these used 46 vCPU-minutes."]}}